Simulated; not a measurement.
{"formula": "V4FeGaC2", "space_group": "P-6m2", "property": "magnetic ground state among collinear orders", "method": {"name": "r²SCAN", "program": "dft", "known_error": "On metals of V to Ni other than oxides and halides in our tests, it told rightly whether a magnet has a net moment or is an antiferromagnet in 82 of 96, made strong magnets' net moments 14% too large on average, and gave moments to 13 of 22 that have no magnetic order. Its competing phases and elements may have used any of our builds. Put on one zero, their energies agreed within 0.13 meV per atom in nine of ten, but about one magnetic run in fifty ended in another state."}, "notes": ["The moments are spins alone, and a site's is that within a sphere whose radius is about 0.4 of its atom's shortest bond.", "A label such as V1 counts that element's sites, in the structure's order.", "Moments that are too large can reverse the polarisation's sign, as they do in iron.", "r²SCAN puts the magnetic metals Cr, Fe and Co too low in energy beside many of their compounds, so one that has been made can seem unstable, most of all where that element is among its competing phases.", "In our tests r²SCAN made most magnetic metals' net moments too large, a few by over half. A weak moment can be several times too large, and even a large one may not be real."], "caution": "Some of these results are doubtful; see the notes after them.", "structure": {"cell": {"a": 2.885, "c": 12.764}, "sites": [["V", "2g", 0, 0, 0.3355], ["V", "2h", "1/3", "2/3", 0.1588], ["Fe", "1a", 0, 0, 0], ["Ga", "1d", "1/3", "2/3", 0.5], ["C", "2i", "2/3", "1/3", 0.2476]], "relaxed_in": "r²SCAN", "starting_structure": "a calculated one from the Open Quantum Materials Database"}, "values": {"magnetic_order": "ferrimagnetic", "kind_of_order_is_decided_in_this_method": false, "net_moment_μB_per_formula_unit": 1.4, "magnetisation_T": 0.18, "site_moments_μB": {"V1": -0.1, "V2": -0.4, "Fe": 2.78, "C": 0.04}, "spin_polarisation_at_fermi_level_percent": -5, "list_of_orders": [{"order": "parallel spins on Fe with V2 opposed", "energy_meV_per_magnetic_atom": 0}, {"order": "spins opposed in none of the Fe–Fe pairs at 2.89 Å, none at 5.00 Å and all at 12.76 Å", "energy_meV_per_magnetic_atom": 4.0}, {"order": "spins opposed in 2/3 of the Fe–Fe pairs at 2.89 Å, 2/3 at 5.00 Å and none at 12.76 Å", "energy_meV_per_magnetic_atom": 40}, {"order": "spins opposed in 2/3 of the Fe–Fe pairs at 2.89 Å, 2/3 at 5.00 Å and all at 12.76 Å", "energy_meV_per_magnetic_atom": 40}]}, "ground_state": {"method": "r²SCAN", "program": "dft", "energy_above_hull_meV_per_atom": 86}, "notes_on_the_results": {"notes": ["By their coarse meshes of k-points, the list's energies can be several meV off.", "The polarisation is averaged over about 0.1 eV, and is negative since it favours the minority spin.", "The magnetic order is undecided, since the lowest states are too close to rank with confidence. One of them has opposed spins and no net moment, and the values are for another.", "This is the lowest state found from 12 collinear starts. The list's distances and energies, per Fe, are from rougher runs with fewer k-points, on the structure relaxed from parallel spins. With the full k-points, and relaxed only where that promised a gain, the best other state whose large spins aren't parallel lies 1.8 meV per Fe higher. The list leaves out further states, from +81 up."]}}